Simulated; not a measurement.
{"formula": "YAu5", "space_group": "F-43m", "property": "electric field gradients and quadrupole couplings", "method": {"name": "r²SCAN", "program": "dft", "known_error": "These runs use's own PAW data, which differ from the ground state's."}, "notes": ["The gradients are for atoms at rest. Vzz is the tensor's principal value of largest size. A coupling is the size of eQVzz/h, for the isotope's tabulated quadrupole moment Q (Stone, IAEA, INDC(NDS)-0833, 2021). A site's number counts its element's sites in the structure's order.", "Spin–orbit coupling is left out, which can move the gradients at and beside Au. In our tests it moved some heavy elements' by next to nothing, and Bi's in Bi₂Se₃ by over half."], "values": {"sites": {"Y": {"Vzz_1e21_V_per_m2": 0.0}, "Au1": {"Vzz_1e21_V_per_m2": 0.0}, "Au2": {"Vzz_1e21_V_per_m2": -25.2, "asymmetry": 0.0, "Vzz_axis": "along ⟨111⟩", "isotope": "197Au", "quadrupole_coupling_size_MHz": 333, "highest_NQR_line_MHz": 166}}}, "structure": {"cell": {"a": 7.757}, "sites": [["Y", "4a", 0, 0, 0], ["Au", "4c", 0.25, 0.25, 0.25], ["Au", "16e", 0.6247, 0.6247, 0.6247]], "relaxed_in": "r²SCAN", "starting_structure": "a guess, made by putting other elements into a known structure and scaling its cell"}, "ground_state": {"method": "r²SCAN", "program": "dft", "energy_above_hull_meV_per_atom": 50, "magnetic_order": "none"}, "notes_on_the_results": {"notes": ["By Löwdin's projections in the DFT code, Au2's d orbitals hold 9.69 electrons, and dxy + dx²−y² − (dxz + dyz)/2 − dz² is +0.02, with z along the axis of Vzz. These counts move charge from anions to cations, so they compare only between sites with like neighbours, and to about 0.03 electron. A positive imbalance makes Vzz more positive, but uneven p orbitals, which aren't counted, often outweigh it.", "The gradient at Au2 is less sure than the known error says. Those of linear gold(I) were 11 to 38% too small, and those of square-planar gold(III) up to 1.9 mm/s off, most of all where the measured one is near zero."]}, "run_times": {"this_property": ["r²SCAN single point with electric field gradients (6 atoms, 15×15×15 k-mesh): 23 s on 4 vCPUs (Intel Xeon).", "r²SCAN single point with electric field gradients on a coarser k-mesh as a check (6 atoms, 12×12×12 k-mesh): 11 s on 4 vCPUs (Intel Xeon).", "r²SCAN single point (6 atoms, 9×9×9 k-mesh): 10 s on 4 vCPUs (AMD EPYC).", "Together these used 2.9 vCPU-minutes."]}}